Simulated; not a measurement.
{"formula": "PdSeO3", "space_group": "Pnma", "property": "Bader charges", "method": {"name": "r²SCAN, with Bader's analysis of the density", "program": "our DFT code", "known_error": "In our tests on over 100 crystals, our DFT code's and VASP's mean charges of an element differed by 0.01 e in the median, and by about 0.3 e at most, in perchlorates, where our DFT code's match a calculation with all the electrons."}, "notes": ["Sites are numbered by element in the order of the structure's list, and are given only where an element's atoms differ by 0.05 e or more.", "A Bader charge is not an oxidation state: in a salt it's usually smaller, and in an alloy it also counts how the atoms share the space.", "Our own script averages the atoms' charges, and gives any maximum of the density on a bond between two like atoms of a non-metal or metalloid to those atoms.", "The remaining notes are on the crystal's structure and ground state.", "In our tests on compounds of Rh, Ir, Pd, Pt or Au with oxygen or a halogen, the gap in r²SCAN was typically 30 to 50% narrower than HSE06's, which may itself be too wide."], "values": {"mean_charges_e": {"Pd": 0.99, "Se": 2.07, "O": -1.02}, "charges_of_unlike_sites_e": {"O1": -0.97, "O2": -1.05}, "mean_basin_volumes_Å3": {"Pd": 17.2, "Se": 14.3, "O": 12.7}}, "structure": {"cell": {"a": 6.716, "b": 7.009, "c": 5.904}, "sites": [["Pd", "4a", 0, 0, 0], ["Se", "4c", 0.0665, 0.25, 0.4632], ["O", "4c", 0.0756, 0.25, 0.154], ["O", "8d", 0.2081, 0.0571, 0.5177]], "relaxed_in": "r²SCAN", "starting_structure": "a calculated one from the Alexandria database"}, "ground_state": {"method": "r²SCAN", "program": "our DFT code", "energy_above_hull_meV_per_atom": 20, "magnetic_order": "none"}, "notes_on_the_results": {"notes": ["The remaining notes are on the crystal's structure and ground state.", "The crystal lies 20 meV per atom above another structure of this formula, a measured one (COD 4333283) in space group P2_1/m."]}, "run_times": {"this_property": ["Our DFT code, r²SCAN single point with Bader charges (20 atoms, 150 k-points): 34 s on 4 vCPUs (AMD EPYC)."]}}